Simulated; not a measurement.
{"formula": "Na2Zn3(SeO3)4", "space_group": "C2/c", "property": "relaxed structure and ground state", "method": {"name": "PBE+D3", "program": "dft", "in_general": "The crystal is relaxed with density functional theory in a plane-wave PAW code, using PBE+D3, with spin. That is PBE, a GGA functional, with the D3(BJ) correction for dispersion forces. DFT starts from a learned potential's guess (PET-MAD or PET-OMat) where that lies near the starting structure, and from the starting structure too where the guess goes far. A few collinear magnetic orders are tried wherever a moment survives, and the relaxation keeps the starting symmetry unless such an order lowers it. All this is at 0 K, for perfectly ordered crystals, without zero-point energy, spin–orbit coupling or a Hubbard U."}, "structure": {"cell": {"a": 12.165, "b": 6.696, "c": 14.753, "beta": 90.58}, "sites": [["Na", "8f", 0.1273, 0.1385, 0.4638], ["Zn", "4e", 0, 0.2324, 0.25], ["Zn", "8f", 0.0087, 0.3097, 0.8687], ["Se", "8f", 0.1415, 0.3263, 0.0682], ["Se", "8f", 0.1853, 0.1008, 0.7342], ["O", "8f", 0.0312, 0.4028, 0.1405], ["O", "8f", 0.0657, 0.2045, 0.9857], ["O", "8f", 0.1015, 0.0897, 0.6391], ["O", "8f", 0.1329, 0.3101, 0.7858], ["O", "8f", 0.1308, 0.094, 0.2981], ["O", "8f", 0.1783, 0.4559, 0.5221]], "relaxed_in": "PBE+D3", "starting_structure": "a measured one from the Crystallography Open Database", "before_relaxation": {"space_group": "C2/c", "cell": {"a": 12.141, "b": 6.731, "c": 14.552, "beta": 90.17}, "sites": [["Na", "8f", 0.1274, 0.1345, 0.463], ["Zn", "4e", 0, 0.2201, 0.25], ["Zn", "8f", 0.005, 0.3173, 0.8678], ["Se", "8f", 0.1392, 0.3296, 0.0681], ["Se", "8f", 0.1821, 0.1061, 0.7315], ["O", "8f", 0.0286, 0.393, 0.1397], ["O", "8f", 0.0703, 0.2133, 0.9828], ["O", "8f", 0.1, 0.0855, 0.6373], ["O", "8f", 0.1248, 0.3113, 0.7776], ["O", "8f", 0.1312, 0.0825, 0.2971], ["O", "8f", 0.1694, 0.4487, 0.5275]]}}, "values": {"volume_Å3_per_atom": 14.31, "density_g_per_cm3": 4.15, "formation_energy_eV_per_atom": -1.224, "band_gap_eV": 3.62, "least_direct_gap_eV": 3.69, "magnetic_order": "none"}, "measured": ["Measured at 293 K: a = 12.141 Å, b = 6.731 Å, c = 14.552 Å and β = 90.17° (Lü et al., Journal of Solid State Chemistry, 2016; COD 1560651). The relaxed volume is 1.1% larger. In the measured cell, the relaxed fractional coordinates put every atom within 0.16 Å of its measured place."], "notes_on_the_results": {"notes": ["Relaxed Na₂Zn₃(SeO₃)₄: space group C2/c, 42 atoms in the primitive cell, 14.31 Å³ per atom, 4.15 g/cm³", "Neighbours: Na has 7 O (6 at 2.37 to 2.63 and 1 at 3.03 Å) [1 more O at 3.51 Å]. Zn1 and Zn2 have 4 O at 1.95 to 2.02 Å [ZnO₄, with angles of 91 to 124°]. Se1 and Se2 have 3 O at 1.67 to 1.80 Å [SeO₃ trigonal pyramid]. O1 has 1 Se at 1.80 Å, 2 Zn at 1.99 and 2.02 Å and 1 Na at 3.03 Å. O2 has 1 Se at 1.72 Å, 1 Zn at 1.98 Å (Se–O–Zn 129°) and 2 Na at 2.44 and 2.51 Å. O3 and O5 have 1 Se at 1.73 to 1.74 Å, 1 Zn at 1.97 to 1.99 Å (Se–O–Zn 114 to 118°) and 1 Na at 2.46 to 2.63 Å. O4 has 1 Se at 1.72 Å and 1 Zn at 1.95 Å (Se–O–Zn 125°). O6 has 1 Se at 1.67 Å and 2 Na at 2.37 and 2.45 Å. The shortest Na–Zn distance is 3.20 Å, Na–Na 3.50 Å and Zn–Zn 3.51 Å.", "Formation energy: −1.224 eV per atom, from bcc Na (space group Im-3m), hcp Zn (space group P6_3/mmc), trigonal Se (space group P3_121) and O₂ molecules.", "Magnetism: no moments survive from a start with parallel spins.", "Band gap (PBE+D3): 3.62 eV, indirect, from the zone-boundary point k = (1, 0, 0) to a point near k = (0, 0.21, 0). The least direct gap is 3.69 eV, at a point near k = (0.89, 0, −0.3). Here k is in the reciprocal axes of the conventional cell."]}, "run_times": {"this_calculation": ["The learned potential PET-MAD, first guess at the structure, which DFT may not use (42 atoms): 13 s on 4 vCPUs (Intel Xeon).", "PBE+D3 single point (42 atoms, 16 k-points, spin-polarised): 51 s on 4 vCPUs (AMD EPYC).", "PBE+D3 single point (42 atoms, 72 k-points): 40 s on 16 vCPUs (Intel Xeon).", "PBE+D3 relaxation (42 atoms, 16 k-points, 7 steps): 44 s on 16 vCPUs (Intel Xeon).", "PBE+D3 single point with band energies, 4 runs (42 atoms, 16 k-points): from 13 s (bands at 11 k-points) to 26 s (bands at 26 k-points) on 16 vCPUs (Intel Xeon), summing to 85 s.", "s-dftd3, D3 dispersion energies at several volumes (42 atoms): 2 s on 4 vCPUs (AMD EPYC).", "Together these used 49 vCPU-minutes."]}}